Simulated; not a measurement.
{"formula": "KCuTiSe2S", "space_group": "P2_1/m", "property": "effective masses", "method": {"name": "r²SCAN without spin–orbit coupling or phonons, as the bare bands' conductivity masses, averaged over each edge's carriers at 300 K", "program": "The DFT code and BoltzTraP2 26.3.1", "known_error": "Our tests don't cover masses that fail their checks, or that are from a gap under 0.1 eV."}, "notes": ["Carrier masses, by BoltzTraP2 on the DFT code's bands in r²SCAN without spin–orbit coupling, whose gap is 0.08 eV. They are averaged over the carriers in all of a band edge's valleys at 300 K, with one relaxation time. Below, k is in the reciprocal axes of the conventional cell. The figures in these notes are only a guide, and aren't given as values.", "The remaining notes are on the crystal's structure and ground state.", "r²SCAN puts Cu's and Ag's filled d levels too high, so such a compound's gap is typically 0.6 to 1.1 eV too narrow, and can close."], "caution": "Some of these results are doubtful; see the notes after them.", "values": {"electron_mass_mₑ": null, "hole_mass_mₑ": null}, "structure": {"cell": {"a": 8.239, "b": 3.718, "c": 9.433, "beta": 112.86}, "sites": [["K", "2e", 0.2471, 0.25, 0.2358], ["Cu", "2e", 0.4195, 0.25, 0.8976], ["Ti", "2e", 0.8181, 0.25, 0.344], ["Se", "2e", 0.392, 0.25, 0.6373], ["Se", "2e", 0.7455, 0.25, 0.0587], ["S", "2e", 0.9713, 0.25, 0.6301]], "relaxed_in": "r²SCAN", "starting_structure": "a calculated one from the Open Quantum Materials Database"}, "ground_state": {"method": "r²SCAN", "program": "dft", "energy_above_hull_meV_per_atom": 3, "magnetic_order": "none"}, "notes_on_the_results": {"notes": ["Electrons, whose edge lies at the zone-boundary point k = (0, 0, 0.5): 0.42 mₑ along b, 3.28 at 2° from the normal to the bc plane and 5.92 at 2° from c, with a harmonic mean of 1.04. Their density-of-states mass, with all bands and valleys, is 1.71 mₑ. At the edge's own wavevector, the next band lies 0.24 eV higher. Among the states within 0.1 eV of the edge, that vertical distance falls to about 0.03 eV.", "Holes, whose edge lies at Γ: 0.38 mₑ along b, 1.06 along [101] and 47.2 at 8° from [10−1], with a harmonic mean of 0.83. Their density-of-states mass, with all bands and valleys, is 1.69 mₑ. At the edge's own wavevector, the next band lies 0.53 eV lower. Among the states within 0.1 eV of the edge, that vertical distance falls to about 0.40 eV.", "With a gap under 0.1 eV the masses are unsure, since a slight error in the levels could close it, or change a light mass greatly."]}, "run_times": {"this_property": ["r²SCAN single point with band energies, 6 runs (12 atoms, 168 k-points): from 16 s (bands at 65 k-points) to 32 s (bands at 320 k-points) on 16 vCPUs (Intel Xeon), summing to 2.4 min.", "BoltzTraP2, band interpolation and Boltzmann transport (12 atoms, 4 bands, 559 irreducible k-points): 24 s on 4 vCPUs (AMD EPYC).", "Together these used 40 vCPU-minutes."]}}